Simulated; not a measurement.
{"title": "The resistivity that dilute Hf adds to CoSi", "method": "Plane-wave PAW DFT in our DFT code, at 570 eV with a Fermi–Dirac smearing of 0.1 eV. In a small cell of 64 sites, r²SCAN relaxed each defect from one or more shaken starts with no symmetry, and the lowest end was searched for lower electronic and magnetic states in each functional but LAK, which is run without spin, and only where r²SCAN finds no moment. A moment that gains under 0.01 eV is dropped. That form, and up to two within 0.2 eV of it, were then relaxed with their symmetry held in a large cell of 216 sites at the crystal's own lattice, which chose between them. The resistivity is that of a lone defect in the infinite metal, to all orders in the large cell's self-consistent potential (on 5×5×5 k-points), and is averaged over its equivalent sites and orientations. One at.% is one defect for each 100 of the crystal's atoms. The final runs, which give the resistivities, moments and energies (but for those of the next lowest ends), have a smearing of 0.03 eV instead, unless a doubt says otherwise. They start from the structures and moments that were found with 0.1 eV, and have no spin where there were no moments. PBEsol, RPBE and LAK take the same structure, scaled to their own volume of the crystal. It's the cold, dilute limit, with no phonons, clusters or Kondo effect, and with no spin–orbit coupling unless that is named.", "our tests": "In our r²SCAN tests on about ten symmetric defects in six good metals, a denser mesh or a smearing of 0.04 eV changed the resistivity by at most 2%, and a cell of half the size by at most 4% (or 5% for one very weak scatterer). On 28 impurities' places, about twice as many fresh starts of the same kinds found nothing lower by more than about 0.01 eV, but other kinds of start often did. The functionals' spread is no bound on the error. In the cases that have a smearing of 0.03 eV and a denser mesh, one or three fewer divisions changed about 1,000 resistivities with no moment by a median 0.1%, and none by over 10%. Of those with a moment, they changed 2 of 164 in compounds by over 10%, and 8 of 57 in elements. In nonmagnetic hosts they changed the cells' moments by a median 6%, and about one in six by over 20%. The lab check had a smearing of 0.1 eV. Where H, B, C, N, O, F, P, S, Cl or Ar stands for a host atom, it was also searched from farther off that site. That found a lower form or pair at about one site in five, as their records say. Other guests had that search only in a few roomy hosts. About 600 of the searched sites also had a wider search in VASP, which led to a still lower form or pair at about 4% of them, so some of the rest probably have one too.", "lab check": "This method passed its lab check on elemental metals. The main method differed from the measured residual resistivities of 67 solutes and vacancies, in 12 elemental metals, by 30% on average, where our limit for passing is 35%. The 6 vacancies were off by a factor of 1.6 on average (5 too high), and the 12 solutes in cobalt by a factor of 1.6 on average (11 too low). The worst was a magnetic solute, too low by a factor of 4.9 in r²SCAN, but within a quarter in three other functionals. The main method differed from 6 less certain values, among them Ru's only two, by a factor of 2.3 on average. We found no measurement for Rh, Ir or a compound.", "host": {"formula": "CoSi", "structure": "B20", "space group": "P2_13 (198)", "a, b and c in r²SCAN, Å": [4.383, 4.383, 4.383]}, "defects": [{"defect": "Hf on the Co site", "the added resistivity in the dilute limit, in µΩ·cm per at.%, as a mean over directions": {"r²SCAN": 3560.0, "PBEsol": 2810.0, "RPBE": 2760.0, "LAK": 4500.0}, "the methods' range, as % of their mean": 51, "that resistivity from the small cell, in r²SCAN": {"relaxed": 4280.0, "with the host's atoms left on their sites": 3340.0, "relaxed, with spin–orbit coupling": 4310.0}, "the relaxed defect, in r²SCAN": {"nearest atoms' distances from it, Å (and those of their sites in the perfect crystal)": ["1 Si at 2.51 (2.36)", "3 Si at 2.55 (2.33)", "3 Co at 2.59 (2.67)", "3 Si at 2.62 (2.35)", "3 Co at 2.71 (2.73)"], "largest move of a host atom, Å": 0.27, "distance from the site's middle, Å": 0.06, "swelling of the crystal at a fixed number of sites, Å³, from the stress": 16.6, "Bader charge, e": 1.44, "host atoms' median Bader charges, e": {"Co": -0.53, "Si": 0.53}}, "search": {"starts": 1}, "doubts": ["Some of these results are doubtful; see the notes after them."], "notes_on_the_results": {"doubts": ["Defects add very much in this crystal, as they do in semimetals. The value is only the slope at vanishing concentration, with the pure, cold crystal's Fermi level. A whole at.% would shift and blur the bands, and may add far less, as it may at room temperature.", "The small cell's value is 20% higher, so the large one's may not have converged.", "Its r²SCAN energy of formation is about 0.4 eV lower than in the small cell, and so may not have converged.", "In r²SCAN, PBEsol, RPBE and LAK the program warns that the defect's disturbance fills the supercell."]}}, {"defect": "Hf on the Si site", "the added resistivity in the dilute limit, in µΩ·cm per at.%, as a mean over directions": {"r²SCAN": 144.0, "PBEsol": 115.0, "RPBE": 116.0, "LAK": 178.0}, "the methods' range, as % of their mean": 46, "that resistivity from the small cell, in r²SCAN": {"relaxed": 144.0, "with the host's atoms left on their sites": 95.3, "relaxed, with spin–orbit coupling": 151.0}, "the relaxed defect, in r²SCAN": {"nearest atoms' distances from it, Å (and those of their sites in the perfect crystal)": ["1 Co at 2.46 (2.27)", "3 Co at 2.48 (2.33)", "3 Co at 2.49 (2.39)", "3 Si at 2.74 (2.70)", "3 Si at 2.75 (2.72)"], "largest move of a host atom, Å": 0.19, "swelling of the crystal at a fixed number of sites, Å³, from the stress": 11.1, "Bader charge, e": 1.52, "host atoms' median Bader charges, e": {"Co": -0.53, "Si": 0.53}}, "search": {"starts": 1}, "doubts": ["Some of these results are doubtful; see the notes after them."], "notes_on_the_results": {"doubts": ["Defects add very much in this crystal, as they do in semimetals. The value is only the slope at vanishing concentration, with the pure, cold crystal's Fermi level. A whole at.% would shift and blur the bands, and may add far less, as it may at room temperature."]}}], "where it sits": {"about": "Each place's energy over the lowest one's, in eV, with any host atom that it replaces returned to the crystal. Vibrations are left out, and this doesn't say how much dissolves. The energies depend on the host's chemical potentials, and are given at the two outer bounds, where one of its own point defects costs nothing. A compound that forms a second phase first can stop an eV or more short of either. A functional is left out if those defects lack it, or if in it they would form by themselves. A place that is lowest at both bounds is lowest at any composition, and otherwise these don't settle it.", "at the bound that is rich in Co": {"on the Co site": {"r²SCAN": 3.62, "PBEsol": 4.0, "RPBE": 3.47}, "on the Si site": {"r²SCAN": 0.0, "PBEsol": 0.0, "RPBE": 0.0}}, "at the bound that is rich in Si": {"on the Co site": {"r²SCAN": 0.38, "PBEsol": 0.0, "RPBE": 0.09}, "on the Si site": {"r²SCAN": 0.0, "PBEsol": 0.0, "RPBE": 0.0}}, "halfway between those": {"on the Co site": {"r²SCAN": 2.0, "PBEsol": 2.0, "RPBE": 1.78}, "on the Si site": {"r²SCAN": 0.0, "PBEsol": 0.0, "RPBE": 0.0}}}, "series": ["The resistivity of Hf in place of an atom in conductors for wiring (those whose own defects typically add over 60 µΩ·cm per at.%)", "The resistivity of foreign atoms on the Co site of CoSi", "The resistivity of foreign atoms on the Si site of CoSi"], "structures, in r²SCAN": {"crystal": {"primitive vectors, Å": [[4.3829, 0.0, 0.0], [0.0, 4.3829, 0.0], [0.0, 0.0, 4.3829]], "atoms, Å": ["Co 0.6382 0.6382 0.6382", "Co 1.5533 3.7447 2.8296", "Co 3.7447 2.8296 1.5533", "Co 2.8296 1.5533 3.7447", "Si 3.6974 3.6974 3.6974", "Si 2.877 0.6855 1.5059", "Si 0.6855 1.5059 2.877", "Si 1.5059 2.877 0.6855"], "supercell, in primitive vectors": [[3, 0, 0], [0, 3, 0], [0, 0, 3]]}, "Hf on the Co site": {"place in the crystal, Å": [0.638, 0.638, 0.638], "nearest atoms, from there": ["Hf 0.036 0.036 0.036", "Si -1.412 -1.412 -1.412", "Si 0.052 0.902 -2.361", "Si 0.902 -2.361 0.052", "Si -2.361 0.052 0.902", "Co 2.122 0.928 -1.222", "Co 0.928 -1.222 2.122", "Co -1.222 2.122 0.928", "Si 2.481 0.049 0.985", "Si 0.049 0.985 2.481", "Si 0.985 2.481 0.049", "Co 0.911 -1.284 -2.162", "Co -2.162 0.911 -1.284", "Co -1.284 -2.162 0.911", "Si 3.042 -1.329 -1.296", "Si -1.296 3.042 -1.329", "Si -1.329 -1.296 3.042", "Co 0.929 3.136 -2.217", "Co 3.136 -2.217 0.929", "Co -2.217 0.929 3.136", "Co 0.916 3.149 2.246", "Co 3.149 2.246 0.916", "Co 2.246 0.916 3.149", "Si 0.036 -3.549 -2.159", "Si -2.159 0.036 -3.549", "Si -3.549 -2.159 0.036"]}, "Hf on the Si site": {"place in the crystal, Å": [3.697, 3.697, 3.697], "nearest atoms, from there": ["Hf 0.016 0.016 0.016", "Co -2.269 0.023 -0.935", "Co 0.023 -0.935 -2.269", "Co -0.935 -2.269 0.023", "Co 1.435 1.435 1.435", "Co 0.041 -0.882 2.333", "Co -0.882 2.333 0.041", "Co 2.333 0.041 -0.882", "Si -2.215 -0.859 1.366", "Si -0.859 1.366 -2.215", "Si 1.366 -2.215 -0.859", "Si -0.807 1.415 2.228", "Si 2.228 -0.807 1.415", "Si 1.415 2.228 -0.807", "Co -3.036 1.32 1.319", "Co 1.319 -3.036 1.32", "Co 1.32 1.319 -3.036", "Si -0.823 -3.028 2.205", "Si -3.028 2.205 -0.823", "Si 2.205 -0.823 -3.028", "Si -0.84 -3.052 -2.223", "Si -3.052 -2.223 -0.84", "Si -2.223 -0.84 -3.052", "Co -2.141 0.04 3.521", "Co 0.04 3.521 -2.141", "Co 3.521 -2.141 0.04"]}}, "run_times": ["r²SCAN relaxation of the perfect crystal in our DFT code (8 atoms): 13 s on 8 vCPUs (AMD EPYC).", "r²SCAN relaxations from several starts, without symmetry, in our DFT code, 2 runs (64 atoms): 807 to 1,913 s each on 16 vCPUs (Intel Xeon, Intel Xeon 6975P-C).", "r²SCAN search for lower electronic states in our DFT code, 2 runs (64 atoms): 496 to 1,004 s each on 16 vCPUs (AMD EPYC).", "PBEsol stresses of the perfect crystal, for its volume, in our DFT code (8 atoms): 18 s on 8 vCPUs (AMD EPYC).", "PBEsol search for lower electronic states in our DFT code, 2 runs (64 atoms): 224 to 233 s each on 16 vCPUs (Intel Xeon 6975P-C).", "RPBE stresses of the perfect crystal, for its volume, in our DFT code (8 atoms): 19 s on 8 vCPUs (AMD EPYC).", "RPBE search for lower electronic states in our DFT code, 2 runs (64 atoms): 232 to 310 s each on 16 vCPUs (AMD EPYC, AMD EPYC 9755).", "r²SCAN relaxation in our DFT code, 2 runs (216 atoms): 246 to 352 s each on 16 vCPUs (AMD EPYC, Intel Xeon).", "r²SCAN residual resistivity in our DFT code, 8 runs (64 to 216 atoms): 42 to 84 s each on one H100.", "r²SCAN single point on the perfect supercell in our DFT code, 2 runs (64 to 216 atoms): 18 to 170 s each on 16 vCPUs (Intel Xeon).", "r²SCAN single point on the perfect supercell in our DFT code (216 atoms): 10 s on one H100.", "PBEsol residual resistivity in our DFT code, 4 runs (216 atoms): 27 to 66 s each on one H100.", "PBEsol single point on the perfect supercell in our DFT code (216 atoms): 205 s on 16 vCPUs (Intel Xeon).", "PBEsol single point on the perfect supercell in our DFT code (216 atoms): 46 s on one H100.", "RPBE residual resistivity in our DFT code, 4 runs (216 atoms): 30 to 66 s each on one H100.", "RPBE single point on the perfect supercell in our DFT code (216 atoms): 93 s on 16 vCPUs (Intel Xeon).", "RPBE single point on the perfect supercell in our DFT code (216 atoms): 13 s on one H100.", "LAK stresses of the perfect crystal, for its volume, in our DFT code (8 atoms): 24 s on 8 vCPUs (AMD EPYC).", "LAK residual resistivity in our DFT code, 4 runs (216 atoms): 65 to 74 s each on one H100.", "r²SCAN+SOC residual resistivity in our DFT code, 2 runs (64 atoms): 60 to 211 s each on one H100.", "r²SCAN stresses of the perfect crystal, for its volume, in our DFT code (8 atoms): 35 s on 8 vCPUs (AMD EPYC)."]}